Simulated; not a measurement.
{"formula": "Ba9La2S12", "space_group": "C2/m", "property": "Bader charges", "method": {"name": "r²SCAN+rVV10, with Bader's analysis of the density", "program": "our DFT code", "known_error": "In our tests on over 100 crystals, our DFT code's and VASP's mean charges of an element differed by 0.01 e in the median, and by about 0.3 e at most, in perchlorates, where our DFT code's match a calculation with all the electrons."}, "notes": ["Sites are numbered by element in the order of the structure's list, and are given only where an element's atoms differ by 0.05 e or more.", "A Bader charge is not an oxidation state: in a salt it's usually smaller, and in an alloy it also counts how the atoms share the space.", "Our own script averages the atoms' charges, and gives any maximum of the density on a bond between two like atoms of a non-metal or metalloid to those atoms.", "The remaining notes are on the crystal's structure and ground state.", "The gap in r²SCAN+rVV10 is typically 20 to 30% too narrow, by our tests."], "structure": {"cell": {"a": 7.716, "b": 13.362, "c": 14.67, "beta": 100.1}, "sites": [["Ba", "2a", 0, 0, 0], ["Ba", "4g", 0, 0.3305, 0], ["Ba", "4i", 0.2591, 0, 0.741], ["Ba", "8j", 0.2406, 0.3395, 0.7407], ["La", "4h", 0, 0.1667, 0.5], ["S", "4i", 0.0972, 0, 0.3874], ["S", "4i", 0.3757, 0, 0.1253], ["S", "8j", 0.123, 0.1664, 0.8685], ["S", "8j", 0.1451, 0.3173, 0.3874]], "relaxed_in": "r²SCAN+rVV10", "starting_structure": "a calculated one from the Materials Project"}, "values": {"mean_charges_e": {"Ba": 1.46, "La": 1.94, "S": -1.42}, "charges_of_unlike_sites_e": {"S1": -1.38, "S2": -1.46, "S3": -1.46, "S4": -1.38}, "mean_basin_volumes_Å3": {"Ba": 27.6, "La": 22.2, "S": 37.1}}, "ground_state": {"method": "r²SCAN+rVV10", "program": "our DFT code", "energy_above_hull_meV_per_atom": 51, "magnetic_order": "none"}, "run_times": {"this_property": ["Our DFT code, r²SCAN+rVV10 single point with Bader charges (23 atoms, 60 k-points): 25 s on 16 vCPUs (AMD EPYC)."]}}